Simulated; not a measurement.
{"formula": "CoSnF4", "space_group": "P-1", "property": "band gap", "method": {"name": "HSE06, without phonons or spin–orbit coupling, but for the values that name the coupling", "program": "dft", "known_error": "In our tests on 44 magnetic insulators of 3d metals, HSE06 missed the measured gap, mostly an edge of absorption, by 0.7 eV on average, and was usually too wide."}, "notes": ["Whether the gap is direct is judged in the zone of the magnetic cell, which is twice as large as the crystal's primitive cell and folds its bands.", "Excitations within a partly filled d shell can absorb light far below this gap.", "That is with the moments along c, and is only an estimate, since a magnet's band edges may be other states in the two methods.", "The remaining notes are on the crystal's structure and ground state.", "r²SCAN+U can choose the wrong magnetic order, or give one to a crystal that really has none."], "values": {"band_gap_eV": 4.41, "gap_type": "direct", "least_direct_gap_eV": 4.41, "band_gap_with_spin_orbit_eV": 4.4, "sizes_of_the_largest_moments_within_atomic_spheres_μB": {"Co": 2.66}}, "structure": {"cell": {"a": 5.039, "b": 5.478, "c": 6.694, "alpha": 72.63, "beta": 70.98, "gamma": 90.05}, "sites": [["Co", "1a", 0, 0, 0], ["Co", "1e", 0.5, 0.5, 0], ["Sn", "2i", 0.2304, 0.7338, 0.5675], ["F", "2i", 0.0199, 0.976, 0.3088], ["F", "2i", 0.1814, 0.4549, 0.3034], ["F", "2i", 0.2385, 0.3499, 0.8739], ["F", "2i", 0.3431, 0.8256, 0.8752]], "relaxed_in": "r²SCAN+U (U = 2.3 eV on Co)", "starting_structure": "a calculated one from the Alexandria database"}, "ground_state": {"method": "r²SCAN+U", "program": "dft", "energy_above_hull_meV_per_atom": 24, "band_gap_eV": 3.59, "band_gap_with_spin_orbit_eV": 3.58, "magnetic_order": "antiferromagnetic"}, "notes_on_the_results": {"notes": ["The gap with spin–orbit coupling is HSE06's, less the 0.01 eV that the coupling takes from the gap in r²SCAN+U on this structure."]}, "run_times": {"this_property": ["HSE06 single point with band energies (24 atoms, 18 k-points, bands at 9 k-points, spin-polarised): 92 s on 16 vCPUs (AMD EPYC)."]}}